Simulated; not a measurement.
{"formula": "PS2", "space_group": "C2", "property": "orbital make-up of the electronic states", "method": {"name": "r²SCAN+rVV10, with Löwdin's projections of the states", "program": "our DFT code", "known_error": "In our tests on 61 crystals, our DFT code and VASP agreed within 0.05 eV on a centre and 1 point on a share nine times in ten, but another choice of orbitals often changes a share by 10 to 60% of itself, and typically moves a centre by 0.1 eV, or by 0.3 for an early metal's d and 0.7 for a metal's p."}, "notes": ["Our DFT code projects the states on free atoms' orbitals, made orthogonal by Löwdin's method, and our own script averages over energy, so counts and shares are approximate.", "A shell's centre is the mean energy of the middle 80% of its filled states, over all its element's atoms, and its marks are the means around their 10% and 90% points. Its count includes its share of the bonds, so a formally empty shell has one too.", "Energies are from the valence-band top, and states are counted down to −17 eV. A shell may have gaps between its marks, so its centre is a mean and needn't be a level. Weight in a distant band can pull a mark far out, and the centre too.", "The shares of the highest filled and the lowest empty state are means over any states that are degenerate with them. Those within 0.3 eV can differ, since a flatter band nearby can outweigh that state.", "The rest of the states lies in shells that aren't named, such as most elements' outer s, or in no orbital, as between the atoms.", "The remaining notes are on the crystal's structure and ground state.", "The gap in r²SCAN+rVV10 is typically 20 to 30% too narrow, by our tests."], "values": {"filled_shells": {"P 3p": {"electrons_per_atom": 2.9, "centre_eV": null, "lower_mark_eV": null, "upper_mark_eV": -0.8}, "S 3p": {"electrons_per_atom": 4.3, "centre_eV": -3.25, "lower_mark_eV": -8.1, "upper_mark_eV": -0.6}}, "shares_within_0.3_eV_of_the_valence_band_top_percent": {"S 3p": 75, "P 3p": 17, "the rest": 9}, "shares_within_0.3_eV_of_the_conduction_band_bottom_percent": {"S 3p": 47, "P 3p": 28, "the rest": 25}, "shares_of_the_highest_filled_state_percent": {"S 3p": 73, "P 3p": 18, "the rest": 9}, "shares_of_the_lowest_empty_state_percent": {"S 3p": 46, "P 3p": 29, "the rest": 25}}, "structure": {"cell": {"a": 13.718, "b": 4.229, "c": 11.312, "beta": 122.64}, "sites": [["P", "4c", 0.1393, 0, 0.4524], ["P", "4c", 0.1833, 0.8452, 0.0498], ["S", "4c", 0.0302, 0.1299, 0.9337], ["S", "4c", 0.089, 0.2831, 0.5682], ["S", "4c", 0.1748, 0.6759, 0.8668], ["S", "4c", 0.2047, 0.3332, 0.3662]], "relaxed_in": "r²SCAN+rVV10", "starting_structure": "a calculated one from the Alexandria database"}, "ground_state": {"method": "r²SCAN+rVV10", "program": "our DFT code", "energy_above_hull_meV_per_atom": 98, "magnetic_order": "none"}, "notes_on_the_results": {"notes": ["Part of P 3p lies far down, among the s bands, which pull its lower mark down to −13.0 eV, and can pull its centre too, which comes out at −4.64 eV, so neither is given as a value."]}, "run_times": {"this_property": ["Our DFT code, r²SCAN+rVV10 single point with density of states (12 atoms, 7×7×7 k-mesh, 14×14×14 k-mesh for the density of states): 1.7 min on 16 vCPUs (AMD EPYC)."]}}